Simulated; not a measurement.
{"material": "amorphous SiO₂/largely crystalline HfO₂ with an oxide layer of 75% Sm and 25% Ga", "family": "dipole layers between amorphous silica and largely crystalline hafnia", "design": {"dopant": "Sm", "codopant": "Ga", "share": 25}, "added_cations_1e14_per_cm2": {"Ga": 1.81, "Sm": 5.44}, "method": "Learned potentials made this structure. NEP89 quenched the two films, and PET-MAD relaxed them, and then, with every mass set to 25 u, melted the middle of the stack at 5000 K, held it at 3200 K for 4.5 ps, cooled it to 1400 K in 9 ps and then to 100 K, and relaxed it. r²SCAN in our DFT code at 500 eV (PAW, Γ point, dipole correction) then relaxed it for up to 12 steps, towards 0.12 eV/Å. Atoms tagged 0 stayed where the potentials put them, and those tagged 2 moved as one body. The undoped stacks' and crystalline oxides' values were calculated beforehand in our DFT code, with the same PAW files. A threshold shift is the vacuum step of a blank, which is the same stack with a layer of HfO₂, less this stack's. The learned potential is poor for open 4f shells, so it melted Y in place of Sm, and only the DFT relaxation tells the two apart. There Sm is trivalent, with its 4f electrons held in the core, so their levels are left out of the gap.", "check_against_measurements": "This method missed its check: for six elements, differences between mean shifts were 0.32 V off, where 0.25 was allowed and predicting no change gives 0.44. That supports a large change's direction, and not its size. The other quantities are unchecked. No measured shift was compared for Ga. No measured shift was compared for Sm.", "limits": "There is no silicon channel, gate metal or fixed charge, and the layer was put at the interface by hand. The potentials have no explicit long-range electrostatics. PET-MAD's energies favour large dipoles more than r²SCAN's do, so it probably exaggerates differences between layers. The slab's free faces can set its gap. The melt's height is fixed by an assumed volume for each oxide, which the added thickness mostly repeats.", "note": "This is one small glass. Its step scatters from glass to glass by 0.6 to 1.2 V, depending on the layer, so only the mean of many is a prediction. A state's shares are as our DFT code divides it among the atoms, and another division would give other shares.", "caution": "Some of these results are doubtful; see the notes after them.", "zero_of_the_shifts": "The blank only adds HfO₂ to HfO₂, which should shift nothing, yet its vacuum step lies 0.26 ± 0.05 V from that of the stack with no layer, for an unknown cause. So the zero of these shifts is unsure by about that much, and those from the blank were mostly more negative than the measured ones.", "threshold_shift_of_all_cells_V": {"mean": -0.354, "standard_error": 0.072, "cells": 126, "mean_from_the_stack_with_no_layer": -0.102}, "r2SCAN": {"vacuum_step_hafnia_less_silica_eV": -0.319, "slab_gap_eV": 3.718, "highest_filled_state_shares": {"O": 0.96, "Si": 0.0, "Hf": 0.04, "Ga": 0.0, "Sm": 0.0}, "lowest_empty_state_shares": {"O": 0.57, "Si": 0.06, "Hf": 0.11, "Ga": 0.06, "Sm": 0.21}, "threshold_shift_V": -1.143, "largest_force_left_eV_per_angstrom": 0.118, "dopants": {"Ga": {"effective_coordination_number": 4.23, "oxygen_bond_angstrom": 1.883, "share_of_its_oxygens_on_Si": 0.44, "share_of_its_oxygens_on_Hf": 0.56}, "Sm": {"effective_coordination_number": 4.91, "oxygen_bond_angstrom": 2.299, "share_of_its_oxygens_on_Si": 0.29, "share_of_its_oxygens_on_Hf": 0.71}}, "Si_O_Si_bridges": 43, "oxygens_on_one_Si": 10, "O_O_bonds": 0}, "structure_from_the_learned_potentials": {"cell_angstrom": [10.5, 10.5, 29.0], "elements": "O Si O O O O O O O O O O O Si Si Si O O Si Si O O O O Si Si O Si Si O Si O Si O O O O Si O Si Si O O O Si O O O O O Si O O O O O O O Si O Si O Si O O Si Si Si Si O O O Hf O O Hf Hf O O O O O O O O O O O O Hf O O O Hf O Hf O O O O O O Hf O Hf O O Hf Hf Hf O O Hf O O O Hf Hf O O O O Hf O Hf Hf O Hf O Hf O Hf O O Hf Hf O O O Hf O O O Hf O O O Ga Sm O O Ga O Sm O Sm Sm Sm O O O O O Sm", "tags": "01100111000100001100110111110001100100111000001010010110000111100011001111121122222111212221111211212221112211212222112211212122112221122211121211111111111111111111", "positions_angstrom": [[9.02, 7.674, 6.003], [7.942, 6.725, 13.305], [1.873, 9.447, 9.687], [6.569, 7.898, 8.613], [5.704, 0.952, 7.654], [2.205, 0.854, 12.552], [7.905, 7.986, 14.25], [0.486, 3.946, 12.855], [7.184, 9.766, 6.065], [5.627, 4.313, 5.437], [6.888, 3.154, 7.321], [2.504, 3.268, 14.386], [9.786, 10.264, 5.962], [10.114, 6.482, 6.341], [3.222, 9.884, 6.283], [6.782, 3.162, 5.693], [9.356, 6.533, 12.313], [10.214, 9.05, 12.2], [4.653, 4.762, 6.702], [9.652, 3.538, 5.977], [5.442, 6.036, 10.197], [0.194, 7.439, 10.084], [3.261, 10.345, 7.835], [5.866, 2.382, 9.72], [5.503, 6.202, 11.79], [1.737, 7.815, 9.675], [2.567, 1.536, 9.892], [9.693, 7.917, 11.241], [9.175, 4.836, 8.599], [6.327, 1.685, 5.203], [5.993, 0.391, 6.13], [6.642, 10.246, 9.834], [3.089, 1.611, 11.423], [0.166, 2.249, 5.836], [3.303, 5.57, 6.278], [9.465, 9.978, 15.279], [5.41, 5.811, 7.668], [2.508, 6.942, 6.695], [4.628, 0.98, 11.458], [7.854, 2.382, 12.784], [7.575, 9.012, 9.259], [2.224, 7.022, 8.287], [3.272, 8.268, 6.202], [9.987, 6.098, 7.933], [8.67, 9.215, 6.493], [1.891, 0.118, 5.662], [8.326, 8.378, 10.535], [4.352, 3.371, 7.539], [7.261, 1.286, 11.753], [10.084, 5.055, 5.531], [0.534, 0.724, 6.365], [9.964, 4.467, 9.945], [1.067, 7.062, 5.983], [2.964, 3.197, 11.801], [6.924, 6.853, 12.096], [8.748, 9.251, 8.115], [8.274, 3.358, 5.121], [9.363, 3.619, 7.56], [5.638, 2.512, 8.128], [2.549, 5.529, 13.007], [6.093, 1.05, 10.66], [5.418, 4.774, 12.565], [2.864, 7.073, 12.566], [4.597, 10.316, 5.563], [0.81, 0.624, 7.995], [6.348, 6.304, 8.868], [2.126, 3.982, 12.964], [6.138, 4.333, 13.94], [2.168, 0.381, 8.884], [7.698, 5.417, 8.863], [3.553, 6.69, 16.11], [2.491, 7.263, 11.0], [0.302, 10.193, 16.745], [8.917, 1.726, 18.578], [6.602, 6.043, 18.656], [2.209, 0.789, 23.446], [4.079, 2.171, 18.528], [3.829, 8.667, 20.29], [3.958, 7.187, 23.878], [3.958, 9.994, 23.818], [7.456, 9.996, 23.826], [7.46, 1.938, 23.876], [3.958, 4.745, 23.823], [7.333, 8.519, 20.202], [4.013, 1.551, 16.557], [7.527, 5.352, 14.177], [9.198, 4.792, 21.87], [2.438, 3.51, 18.082], [9.207, 7.513, 22.062], [9.207, 0.791, 23.448], [5.707, 10.04, 21.865], [9.188, 9.221, 17.807], [0.468, 3.701, 20.151], [2.351, 9.781, 19.64], [0.948, 0.507, 18.486], [2.208, 6.039, 23.45], [0.575, 8.809, 20.21], [5.279, 4.584, 15.271], [9.197, 10.04, 21.864], [9.164, 1.843, 13.581], [7.456, 4.747, 23.832], [5.707, 4.791, 21.869], [5.709, 0.79, 23.45], [7.907, 3.373, 16.253], [5.784, 4.638, 19.762], [3.183, 1.01, 19.739], [3.958, 1.935, 23.876], [0.459, 3.376, 22.35], [8.006, 8.789, 16.113], [2.449, 4.906, 19.72], [2.206, 4.787, 21.868], [6.213, 8.461, 17.111], [3.96, 8.625, 22.347], [2.209, 2.261, 22.059], [5.708, 7.512, 22.065], [2.206, 10.036, 21.863], [2.765, 8.371, 15.675], [0.001, 6.274, 17.306], [0.456, 9.995, 23.816], [0.459, 7.187, 23.876], [4.047, 3.495, 20.181], [7.627, 3.857, 20.181], [0.459, 8.624, 22.346], [5.711, 0.887, 18.477], [7.458, 3.381, 22.353], [0.232, 2.475, 18.39], [7.46, 7.189, 23.879], [3.959, 3.376, 22.35], [1.617, 6.108, 18.462], [5.125, 10.193, 16.865], [0.46, 1.936, 23.875], [9.207, 6.042, 23.453], [5.71, 2.263, 22.064], [9.486, 6.524, 19.285], [9.197, 8.437, 19.641], [5.709, 6.04, 23.454], [9.208, 2.264, 22.062], [0.457, 4.746, 23.821], [9.8, 4.348, 17.953], [7.288, 1.931, 17.549], [4.164, 5.967, 19.62], [2.208, 7.51, 22.061], [0.717, 5.136, 15.811], [7.458, 8.63, 22.35], [8.628, 6.83, 16.551], [6.602, 2.783, 13.792], [1.64, 10.383, 15.199], [9.266, 4.738, 19.868], [5.443, 7.848, 19.183], [4.476, 7.21, 12.497], [2.274, 8.028, 13.709], [9.738, 4.618, 11.68], [8.203, 3.781, 12.074], [3.308, 1.092, 14.556], [4.295, 9.707, 15.097], [6.953, 5.312, 16.67], [9.854, 3.454, 15.203], [2.92, 4.704, 16.098], [0.209, 1.941, 16.405], [7.063, 0.33, 16.309], [5.788, 3.475, 18.052], [0.942, 8.208, 16.667], [3.448, 9.303, 17.712], [0.127, 0.088, 13.48]]}, "structure_after_r2SCAN": {"cell_angstrom": [10.5, 10.5, 29.0], "elements": "O Si O O O O O O O O O O O Si Si Si O O Si Si O O O O Si Si O Si Si O Si O Si O O O O Si O Si Si O O O Si O O O O O Si O O O O O O O Si O Si O Si O O Si Si Si Si O O O Hf O O Hf Hf O O O O O O O O O O O O Hf O O O Hf O Hf O O O O O O Hf O Hf O O Hf Hf Hf O O Hf O O O Hf Hf O O O O Hf O Hf Hf O Hf O Hf O Hf O O Hf Hf O O O Hf O O O Hf O O O Ga Sm O O Ga O Sm O Sm Sm Sm O O O O O Sm", "tags": "01100111000100001100110111110001100100111000001010010110000111100011001111121122222111212221111211212221112211212222112211212122112221122211121211111111111111111111", "positions_angstrom": [[9.02, 7.674, 6.003], [8.247, 6.729, 13.326], [1.849, 9.47, 9.681], [6.569, 7.898, 8.613], [5.704, 0.952, 7.654], [2.492, 0.955, 12.522], [8.418, 7.965, 14.284], [0.8, 3.964, 12.745], [7.184, 9.766, 6.065], [5.627, 4.313, 5.437], [6.888, 3.154, 7.321], [2.857, 3.359, 14.282], [9.786, 10.264, 5.962], [10.114, 6.482, 6.341], [3.222, 9.884, 6.283], [6.782, 3.162, 5.693], [9.55, 6.496, 12.23], [10.325, 9.033, 12.057], [4.653, 4.762, 6.702], [9.652, 3.538, 5.977], [5.599, 6.034, 10.285], [0.304, 7.35, 10.046], [3.261, 10.345, 7.835], [5.971, 2.393, 9.7], [5.718, 6.241, 11.879], [1.804, 7.834, 9.664], [2.698, 1.522, 9.857], [9.79, 7.869, 11.166], [9.175, 4.836, 8.599], [6.327, 1.685, 5.203], [5.993, 0.391, 6.13], [6.742, 10.243, 9.839], [3.308, 1.687, 11.353], [0.166, 2.249, 5.836], [3.303, 5.57, 6.278], [10.124, 9.965, 15.344], [5.41, 5.811, 7.668], [2.508, 6.942, 6.695], [4.831, 1.028, 11.469], [8.167, 2.315, 12.777], [7.609, 8.976, 9.263], [2.224, 7.022, 8.287], [3.272, 8.268, 6.202], [9.987, 6.098, 7.933], [8.67, 9.215, 6.493], [1.891, 0.118, 5.662], [8.395, 8.261, 10.469], [4.352, 3.371, 7.539], [7.48, 1.312, 11.694], [10.084, 5.055, 5.531], [0.534, 0.724, 6.365], [10.01, 4.442, 9.901], [1.067, 7.062, 5.983], [3.241, 3.286, 11.67], [7.104, 6.938, 12.245], [8.748, 9.251, 8.115], [8.274, 3.358, 5.121], [9.363, 3.619, 7.56], [5.638, 2.512, 8.128], [2.76, 5.628, 12.878], [6.278, 1.082, 10.652], [5.68, 4.826, 12.693], [3.058, 7.182, 12.501], [4.597, 10.316, 5.563], [0.81, 0.624, 7.995], [6.348, 6.304, 8.868], [2.439, 4.062, 12.873], [6.526, 4.312, 13.979], [2.168, 0.381, 8.884], [7.698, 5.417, 8.863], [4.15, 6.772, 15.757], [2.665, 7.376, 10.944], [0.993, 10.248, 16.78], [9.654, 1.682, 18.506], [7.49, 6.022, 18.751], [3.08, 0.837, 23.452], [4.868, 2.169, 18.496], [4.622, 8.688, 20.287], [4.829, 7.236, 23.884], [4.829, 10.042, 23.824], [8.328, 10.044, 23.832], [8.331, 1.986, 23.882], [4.83, 4.793, 23.829], [8.24, 8.575, 20.248], [4.744, 1.565, 16.499], [7.9, 5.336, 14.163], [10.07, 4.84, 21.876], [3.171, 3.394, 18.127], [10.078, 7.561, 22.068], [10.079, 0.839, 23.454], [6.578, 10.088, 21.87], [9.897, 9.213, 17.838], [1.29, 3.756, 20.135], [3.172, 9.811, 19.615], [1.675, 0.53, 18.528], [3.08, 6.087, 23.456], [1.459, 8.809, 20.22], [5.786, 4.494, 15.383], [10.068, 10.088, 21.87], [9.498, 1.726, 13.479], [8.327, 4.795, 23.838], [6.578, 4.839, 21.875], [6.581, 0.838, 23.456], [8.57, 3.266, 16.165], [6.615, 4.619, 19.798], [3.998, 1.032, 19.731], [4.829, 1.984, 23.882], [1.33, 3.424, 22.356], [8.691, 8.763, 16.143], [3.27, 4.871, 19.681], [3.077, 4.835, 21.874], [6.87, 8.418, 17.035], [4.831, 8.673, 22.353], [3.08, 2.309, 22.064], [6.58, 7.56, 22.071], [3.077, 10.084, 21.869], [3.337, 8.463, 15.551], [0.722, 6.317, 17.274], [1.327, 10.043, 23.822], [1.33, 7.236, 23.882], [4.851, 3.505, 20.172], [8.473, 3.867, 20.213], [1.33, 8.672, 22.352], [6.422, 0.793, 18.394], [8.33, 3.429, 22.359], [0.974, 2.488, 18.4], [8.331, 7.237, 23.884], [4.83, 3.424, 22.356], [2.499, 5.903, 18.18], [5.778, 10.164, 16.754], [1.331, 1.984, 23.881], [10.078, 6.09, 23.459], [6.582, 2.311, 22.07], [10.386, 6.563, 19.288], [10.079, 8.485, 19.675], [6.581, 6.088, 23.46], [10.08, 2.312, 22.068], [1.328, 4.794, 23.827], [10.496, 4.353, 17.946], [8.014, 1.842, 17.496], [4.978, 5.939, 19.531], [3.08, 7.558, 22.066], [1.266, 5.222, 15.712], [8.329, 8.678, 22.356], [9.35, 6.829, 16.529], [6.905, 2.732, 13.785], [2.289, 10.428, 15.204], [10.081, 4.775, 19.863], [6.339, 7.92, 19.234], [4.666, 7.293, 12.464], [2.496, 8.183, 13.625], [9.97, 4.602, 11.648], [8.474, 3.746, 12.111], [3.962, 1.196, 14.434], [4.911, 9.721, 14.984], [7.658, 5.252, 16.693], [10.532, 3.412, 15.099], [3.486, 4.762, 16.138], [0.962, 1.954, 16.423], [7.741, 0.272, 16.237], [6.622, 3.419, 18.106], [1.626, 8.238, 16.71], [4.109, 9.34, 17.638], [0.597, -0.042, 13.41]]}, "notes_on_the_results": {"known_limit": "Where our DFT code holds a lanthanide's 4f shell in the core, it uses pslibrary's PAW files with an added f projector. That projector was set by agreement with VASP, so a repeat in VASP isn't wholly independent. "}, "run_times": ["melt and quench of 2 cells with the learned potential PET-MAD, 64 runs (164 atoms): 3,313 to 5,301 s each on 4 vCPUs (AMD EPYC, Intel Xeon).", "r²SCAN relaxation in our DFT code, 128 runs (164 atoms): 157 to 1,051 s each on 16 vCPUs (AMD EPYC, Intel Xeon).", "HSE06 single point in our DFT code, 4 runs (164 atoms): 526 to 1,251 s each on 16 vCPUs (AMD EPYC, Intel Xeon)."]}